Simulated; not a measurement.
{"what": "The least recoil energy that knocks H off a surface, as in sputtering and in the ion step of plasma atomic layer etching", "surface": "Si(100)-(2×1), with one H on each dimer atom, then modified (added HCl: 3 in the cell, or 2.5 per nm²)", "kick": "It's given to the H atom, along the outward normal.", "series": "Other records change the material, its ending, the modifier, its coverage, the kicked atoms or the angle.", "method": "Born–Oppenheimer molecular dynamics in plane-wave PAW DFT, with r²SCAN in VASP, a cutoff of 400 eV and no dipole correction. It has a shifted 2×2 mesh, Gaussian smearing of 0.08 eV, whose free energy it follows, and the PAW files Cl, H and Si.", "search": "The kicked atoms are given one common velocity, and the rest start still, at 0 K. Velocity Verlet moves them on VASP's forces, with no thermostat and a time step that keeps each move under about 0.1 Å. As bonds stretch, the electrons are solved again from spin-polarised starts, and a lower state is taken. A trial near the threshold then goes back to about where that state became the lower. The energy that it still gains is added to the outward motion of the kicked atoms and their ligands. A trial ends once the leading atom has turned back, or has come clear, with whatever it carries, by 2.5 Å more than the covalent radii's sum and at least 4 Å, or by 0.8 Å less once it's over the whole slab and pulled by under 0.2 eV/Å. One that does neither in 1.6 ps or 700 steps, or that nears the slab's next image, counts as not leaving. One that is clear counts as leaving if it has energy to spare. That is its kinetic energy along the normal, less the binding that remains and the numerical drift of the total energy, of which a hot molecule, or one with atoms that weren't kicked, is charged only its rise's share. The binding comes from the slab and the fragment calculated apart, each neutral and as it stands. Kicks are tried until one that takes it off and one that doesn't lie within 6%. That assumes that a stronger kick never does less, which can fail where the atom runs into others or can take them with it. Where that seemed likely, a weaker kick was tried too.", "limits": "This is one site and one direction, and counts only the first flight. What leaves is taken to be neutral, and the electrons stay in their lowest state that was found. Their total spin is free to change, which a real flight may be too quick for, and would then cost more. There are no vibrations, which would spread the threshold, and no spin–orbit coupling, which would lower it for a heavy open-shell atom. It isn't the ion energy at which sputtering begins, since an ion passes on only part of its energy, and that has to be turned outwards.", "check_against_measurements": "Three thresholds in r²SCAN were checked against electron-beam damage. A threshold's largest part is the energy to free an atom, which was checked by 24 elements' cohesive energies, without zero-point or spin–orbit terms. In r²SCAN those are a mean of 0.36 eV (6%) off, and the differences between elements 0.51 eV (25%), of which 94% have the right sign. The three thresholds meet the marks that were set beforehand, but those differences miss theirs, of 20%, so a comparison between elemental solids is rough. Its bonds to other elements weren't checked.", "slab": "Cl₃H₂₇Si₅₆, over 118 Å². The slab was cut from the bulk crystal, with 7 atomic layers and an H-capped back. The lowest 2 layers and their H are held. Of the surface before its modification: This is the flat monohydride, whereas a wafer that was last cleaned in HF is rougher and richer in H. The modified layer is the lowest, in r²SCAN+rVV10 in our DFT code, of those that learned potentials proposed after 4,594 trial structures. A plasma leaves a layer that is less ordered, and often thicker. Its lattice is r²SCAN+rVV10's, from our DFT code. Its free atoms were relaxed in r²SCAN in VASP, to a largest force of 0.04 eV/Å.", "threshold_in_r²SCAN": {"eV": 4.06, "between_eV": [3.954, 4.171], "found": "as the middle of those two kicks, to within 2.7%", "the_H_leaves_just_above_it_as": "H", "ratio_to_the_frozen_removal_energy": 1.09}, "the_kicked_atoms": {"about": "In r²SCAN, before the kick. Bonds are judged by distance, up to 1.25 times the covalent radii's sum, but none is counted between a compound's cations, and only one for an H on a non-metal. Bader's charges scatter by about 0.1 e between like atoms, and divide a bond between the host's own atoms unreliably.", "kicked_mass_Da": 1.0, "depth_of_the_H_under_the_highest_atom_Å": 0.32, "bonds_to_the_rest_Å": {"H–Si": [1.48]}, "Bader_charges_e": {"the_kicked_H": -0.6, "mean_of_the_atoms_that_hold_it": {"Si": 1.83}}, "the_slab's_gap_on_these_k_points_eV": 1.88}, "frozen_removal_energy": {"about": "The energy to take the kicked atoms far away with every atom frozen, theirs and the slab's, as single points on the r²SCAN structure. The slab and the free atoms are each neutral, and each the lowest that a few starting spins led to. The other methods start from r²SCAN's electronic states, and only rVV10 has long-range dispersion. Nothing relaxes, so it's more than a desorption energy.", "eV": {"r²SCAN": 3.72, "r²SCAN+rVV10": 3.73, "PBEsol": 3.7, "RPBE": 3.55, "HSE06": 3.7}, "the_methods": "agree that it costs energy", "spread_eV": 0.18, "spread_%_of_r²SCAN's": 4.9, "moments_in_r²SCAN_μB": {"free H": 1, "the slab that is left": 1.0}}, "trials_in_r²SCAN": [{"kick_eV": 3.954, "outcome": "the H turned back", "after_fs": 75, "steps_calculated": 58, "highest_rise_Å": 2.6, "gained_by_changes_of_spin_state_eV": 0.02, "drift_of_the_total_energy_%_of_the_kick": -0.2}, {"kick_eV": 4.171, "outcome": "H leaves", "after_fs": 24, "steps_calculated": 38, "highest_rise_Å": 2.84, "kinetic_energy_along_the_normal_eV": 0.2, "binding_that_remains_eV": 0.04, "spare_eV": 0.17, "gained_by_changes_of_spin_state_eV": 0.03, "drift_of_the_total_energy_%_of_the_kick": -0.1}, {"kick_eV": 5.507, "outcome": "H leaves", "after_fs": 11, "steps_calculated": 31, "highest_rise_Å": 2.53, "kinetic_energy_along_the_normal_eV": 1.66, "binding_that_remains_eV": 0.08, "spare_eV": 1.58, "gained_by_changes_of_spin_state_eV": 0.01, "drift_of_the_total_energy_%_of_the_kick": 0.0}], "the_slowest_flight_that_left": {"about": "In r²SCAN, after the kick of 4.171 eV. The rise, the kinetic energy and the pull are along the normal, for the centre of mass of the kicked atoms with any ligands that hung on them, less any that have broken away. Their moment is that within the PAW spheres, which hold only part of it.", "columns": ["fs", "rise_Å", "kinetic_energy_eV", "the_cell's_potential_energy_eV", "pull_back_eV_per_Å", "moment_μB"], "rows": [[1.96, 0.54, 3.42, 0.73, 2.45, 0.0], [4.27, 1.06, 1.97, 2.05, 2.84, 0.0], [7.42, 1.55, 0.83, 3.06, 1.41, 0.28], [11.76, 2.0, 0.4, 3.47, 0.58, 0.34], [19.39, 2.57, 0.23, 3.69, 0.13, 0.38]], "hardest_pull_eV_per_Å": 2.88, "at_a_rise_of_Å": 0.97, "as_H_comes_clear": {"angle_from_the_normal_deg": 39, "kinetic_energy_of_its_sideways_motion_eV": 0.14, "kinetic_energy_of_the_slab_eV": 0.09, "largest_move_of_an_atom_of_the_slab_Å": 0.15}}, "least_energy_of_a_particle_that_could_give_the_kick": {"about": "By the kinematics of one elastic head-on collision, from the r²SCAN threshold. They hold only for one direct hit from behind the atom, as by an electron that has crossed a thin foil, and aren't thresholds for a plasma's ions.", "an_ion_eV": {"He": 6.32, "Ne": 22.4, "Ar": 42.3, "Kr": 86.5, "Xe": 134.0}, "an_electron_keV": 1.86}, "tests_of_the_method": {"The frozen removal energy in r²SCAN on a Γ-centred 3×3 mesh": {"eV": 3.72, "difference_eV": 0.0, "difference_%": 0.0}}, "structure": {"about": "In Å, with atoms counted from 0.", "cell": [[10.872, 0.0, 0.0], [0.0, 10.872, 0.0], [0.0, 0.0, 26.2]], "symbols": ["Si", "Si", "Si", "Si", "Si", "Si", "Si", "Si", "Si", "Si", "Si", "Si", "Si", "Si", "Si", "Si", "H", "H", "H", "H", "H", "H", "H", "H", "H", "H", "H", "H", "H", "H", "H", "H", "Si", "Si", "Si", "Si", "Si", "Si", "Si", "Si", "Si", "Si", "Si", "Si", "Si", "Si", "Si", "Si", "Si", "Si", "Si", "Si", "H", "Si", "Si", "Si", "Si", "Si", "Si", "Si", "Si", "Si", "Si", "Si", "Si", "Si", "Si", "Si", "Si", "Si", "Si", "Si", "Si", "H", "H", "H", "H", "H", "H", "H", "Cl", "H", "Cl", "H", "H", "Cl"], "positions": [[5.436, 5.436, 2.928], [8.154, 8.154, 2.928], [5.436, 0.0, 2.928], [8.154, 2.718, 2.928], [0.0, 5.436, 2.928], [2.718, 8.154, 2.928], [0.0, 0.0, 2.928], [2.718, 2.718, 2.928], [9.513, 6.795, 4.287], [1.359, 9.513, 4.287], [9.513, 1.359, 4.287], [1.359, 4.077, 4.287], [4.077, 6.795, 4.287], [6.795, 9.513, 4.287], [4.077, 1.359, 4.287], [6.795, 4.077, 4.287], [4.63, 4.63, 2.006], [6.242, 6.242, 2.006], [7.348, 7.348, 2.006], [8.959, 8.959, 2.006], [4.632, 10.068, 2.0], [6.239, 0.804, 2.0], [7.35, 1.914, 2.0], [8.957, 3.522, 2.0], [0.804, 6.239, 2.0], [10.068, 4.632, 2.0], [3.522, 8.957, 2.0], [1.914, 7.35, 2.0], [0.806, 0.806, 2.006], [10.066, 10.066, 2.006], [1.912, 1.912, 2.006], [3.524, 3.524, 2.006], [8.16, 5.418, 5.64], [0.014, 8.153, 5.64], [8.145, 0.022, 5.645], [10.864, 2.736, 5.645], [1.36, 6.796, 7.028], [4.081, 9.508, 7.043], [1.383, 1.387, 6.964], [4.052, 4.039, 6.984], [-0.023, 5.474, 8.411], [2.714, 8.143, 8.416], [0.045, 0.045, 8.305], [2.708, 2.703, 8.387], [4.141, 6.766, 9.722], [6.867, 9.432, 9.698], [4.005, 1.274, 9.748], [6.828, 4.189, 9.729], [2.683, 5.497, 11.045], [5.954, 7.659, 10.948], [2.785, -0.194, 11.089], [-0.506, 8.652, 10.932], [3.738, -1.197, 11.643], [13.607, -0.006, 5.647], [5.441, 2.701, 5.65], [13.578, -5.44, 5.649], [16.291, -2.713, 5.639], [6.796, 1.364, 7.053], [9.509, 4.077, 7.046], [6.769, -4.104, 6.951], [9.536, -1.326, 6.959], [5.454, -0.02, 8.425], [8.159, 2.72, 8.441], [5.406, -5.48, 8.302], [8.152, -2.716, 8.221], [9.57, 1.329, 9.742], [12.216, 4.087, 9.73], [9.443, -3.98, 9.702], [12.172, -1.344, 9.72], [8.662, -0.513, 10.911], [10.789, 2.819, 11.091], [7.687, -4.881, 10.947], [7.997, -0.029, 13.088], [2.131, 0.489, 12.231], [11.559, 2.146, 12.161], [9.811, 3.744, 11.731], [12.671, 6.423, 11.808], [5.59, -2.835, 12.342], [-0.161, 8.283, 12.335], [8.059, -5.249, 12.341], [3.725, 4.394, 12.459], [4.803, -8.773, 10.68], [9.562, 0.745, 14.166], [7.49, -1.194, 13.842], [6.034, 3.405, 10.699], [6.479, 1.355, 13.038]], "held_atoms": [0, 1, 2, 3, 4, 5, 6, 7, 8, 9, 10, 11, 12, 13, 14, 15, 16, 17, 18, 19, 20, 21, 22, 23, 24, 25, 26, 27, 28, 29, 30, 31], "kicked_atoms": [83], "direction_of_the_kick": [0, 0, 1], "moves_of_over_0.2_Å_by_the_end_of_the_trial_at_4.171_eV": {"H 83": [0.28, 1.16, 2.84]}}, "run_times": ["r²SCAN relaxation in VASP (86 atoms): 335 s on 32 vCPUs (Intel Xeon).", "single point in VASP (r²SCAN), 6 runs (85 to 86 atoms): 70 to 422 s each on 32 vCPUs (AMD EPYC, Intel Xeon).", "single points of a free atom or molecule in VASP, in several spin states (r²SCAN) (1 atoms): 19 s on 16 vCPUs (Intel Xeon).", "a leg of a r²SCAN trajectory in VASP, 3 runs (86 atoms): 1,725 to 2,890 s each on 32 vCPUs (AMD EPYC, Intel Xeon).", "single points in VASP (r²SCAN, r²SCAN+rVV10, PBEsol, RPBE), 2 runs (85 to 86 atoms): 167 to 188 s each on 32 vCPUs (AMD EPYC, Intel Xeon).", "single points of a free atom or molecule in VASP, in several spin states (r²SCAN, r²SCAN+rVV10, PBEsol, RPBE) (1 atoms): 44 s on 16 vCPUs (Intel Xeon).", "r²SCAN single point in VASP, with Bader's charges by critic2 (86 atoms): 189 s on 32 vCPUs (AMD EPYC).", "single points in VASP (r²SCAN, HSE06), 2 runs (85 to 86 atoms): 571 to 1,909 s each on 32 vCPUs (AMD EPYC, Intel Xeon).", "single points of a free atom or molecule in VASP, in several spin states (r²SCAN, HSE06) (1 atoms): 64 s on 16 vCPUs (AMD EPYC)."]}